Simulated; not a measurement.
{"material": "amorphous Ti₀.₆Er₀.₄O₁.₈ on GaN", "family": "amorphous insulators on GaN and silicon carbide", "design": {"channel": "GaN", "host": "Ti", "guest": "Er", "share": 0.4, "nitrogen": 0}, "what": "one periodic stack of amorphous Ti₀.₆Er₀.₄O₁.₈ and GaN(0001), with two interfaces", "formula": "Er16Ga120Ti24H18N120O81", "method": "Quenched from the melt with the learned potential PET-MAD, and partly relaxed in r²SCAN (our DFT code) with the channel's inner planes held. The barriers use this stack's line-up, HSE06 edges for the channel, and dielectric-dependent PBE0 edges for the vibrating glass. The channel is two mirrored halves, whose backs are capped with hydrogen and face each other across a gap.", "check_against_measurements": {"summary": "Barriers for holes were compared with 18 photoemission values from three groups, mostly of simple oxides on GaN. A change of insulator within one group's values was 0.63 eV off, against 1.03 eV for predicting no change, but among the metal oxides alone it was hardly better than predicting no change. Barriers for electrons failed the same check (1.6 eV off, no better than no change), and oxynitrides, the interface's own dipole and the other properties are unchecked.", "properties": {"barrier for holes": {"bar": "missed, with an error in a change of 0.63 eV, where 0.5 was allowed and predicting no change gives 1.03", "least_change_taken_as_resolved": "0.65 eV"}}, "failed": {"barrier for electrons": "an error in a change of 1.63 eV, against a bar of 0.50 and 1.60 for predicting no change"}}, "caveats": ["The learned potential treated Er as Y. DFT has Er with its 4f shell in the core, so the edges leave out any 4f levels.", "The hybrid's gaps of these glasses can miss those of real films by about 2 eV either way. Silica's is 9.9 eV against a measured 8.9 (Afanas'ev and Stesmans, 2000), and MgO's barriers on GaN are 2.3 eV for holes and 0.1 for electrons, against a measured 1.2 and 2.8 (Supardan and colleagues, 2019)."], "caution": "Some of these results are doubtful; see the notes after them.", "against_photoemission": "This very pair wasn't compared. In the check's TiO₂ on GaN, the insulator's conduction edge over the channel's valence edge is 0.53 eV above one group's measured value, and the barrier for holes is 0.34 eV above one group's measured value. This design may miss by another amount.", "quench_ps": 13.8, "barriers_ev": {"electrons": 0.577, "holes": 1.388}, "r2scan_gap_at_one_k_point_ev": 2.179, "largest_force_left_ev_angstrom": 0.11, "structure_from_learned_potential": {"lattice_angstrom": [[9.567, 5.524, 0.0], [-9.567, 5.524, 0.0], [0.0, 0.0, 45.034]], "sites_fractional": [["Ga", 0.9985, 0.4994, 0.6229], ["Ga", 0.1703, 0.837, 0.622], ["Ga", 0.9997, 0.9979, 0.6239], ["Ga", 0.169, 0.3353, 0.6227], ["Ga", 0.3336, 0.6701, 0.6221], ["Ga", 0.3357, 0.1706, 0.6242], ["Ga", 0.5026, 0.501, 0.6234], ["Ga", 0.6682, 0.8345, 0.6222], ["Ga", 0.5031, 0.0082, 0.6225], ["Ga", 0.6681, 0.3409, 0.6246], ["Ga", 0.8415, 0.6707, 0.6244], ["Ga", 0.835, 0.1657, 0.6215], ["N", 0.1651, 0.6676, 0.6087], ["N", 0.3348, 0.0047, 0.6083], ["N", 0.166, 0.166, 0.6099], ["N", 0.3364, 0.5026, 0.6088], ["N", 0.5023, 0.8389, 0.609], ["N", 0.5004, 0.3343, 0.6088], ["N", 0.6707, 0.6673, 0.6099], ["N", 0.8353, 0.9998, 0.6082], ["N", 0.672, 0.1743, 0.6091], ["N", 0.8357, 0.5041, 0.6086], ["N", 0.0027, 0.8359, 0.6085], ["N", 0.0024, 0.3331, 0.6086], ["Ga", 0.1661, 0.6666, 0.5654], ["Ga", 0.3334, 0.0009, 0.5653], ["Ga", 0.1666, 0.1661, 0.566], ["Ga", 0.334, 0.5002, 0.5655], ["Ga", 0.5004, 0.8344, 0.5655], ["Ga", 0.5002, 0.3331, 0.5657], ["Ga", 0.6675, 0.6663, 0.5659], ["Ga", 0.834, 0.9999, 0.5651], ["Ga", 0.6674, 0.1683, 0.5656], ["Ga", 0.8334, 0.5006, 0.5657], ["Ga", 0.9999, 0.8334, 0.5654], ["Ga", 0.0006, 0.3335, 0.5653], ["N", 0.0, 0.5, 0.5512], ["N", 0.1667, 0.8333, 0.5512], ["N", 0.0, 0.0, 0.5512], ["N", 0.1667, 0.3333, 0.5512], ["N", 0.3333, 0.6667, 0.5512], ["N", 0.3333, 0.1667, 0.5512], ["N", 0.5, 0.5, 0.5512], ["N", 0.6667, 0.8333, 0.5512], ["N", 0.5, 0.0, 0.5512], ["N", 0.6667, 0.3333, 0.5512], ["N", 0.8333, 0.6667, 0.5512], ["N", 0.8333, 0.1667, 0.5512], ["Ga", 0.0, 0.5, 0.5077], ["Ga", 0.1667, 0.8333, 0.5077], ["Ga", 0.0, 0.0, 0.5077], ["Ga", 0.1667, 0.3333, 0.5077], ["Ga", 0.3333, 0.6667, 0.5077], ["Ga", 0.3333, 0.1667, 0.5077], ["Ga", 0.5, 0.5, 0.5077], ["Ga", 0.6667, 0.8333, 0.5077], ["Ga", 0.5, 0.0, 0.5077], ["Ga", 0.6667, 0.3333, 0.5077], ["Ga", 0.8333, 0.6667, 0.5077], ["Ga", 0.8333, 0.1667, 0.5077], ["N", 0.1667, 0.6667, 0.4935], ["N", 0.3333, 1.0, 0.4935], ["N", 0.1667, 0.1667, 0.4935], ["N", 0.3333, 0.5, 0.4935], ["N", 0.5, 0.8333, 0.4935], ["N", 0.5, 0.3333, 0.4935], ["N", 0.6667, 0.6667, 0.4935], ["N", 0.8333, 1.0, 0.4935], ["N", 0.6667, 0.1667, 0.4935], ["N", 0.8333, 0.5, 0.4935], ["N", 0.0, 0.8333, 0.4935], ["N", 1.0, 0.3333, 0.4935], ["Ga", 0.1667, 0.6667, 0.45], ["Ga", 0.3333, 1.0, 0.45], ["Ga", 0.1667, 0.1667, 0.45], ["Ga", 0.3333, 0.5, 0.45], ["Ga", 0.5, 0.8333, 0.45], ["Ga", 0.5, 0.3333, 0.45], ["Ga", 0.6667, 0.6667, 0.45], ["Ga", 0.8333, 1.0, 0.45], ["Ga", 0.6667, 0.1667, 0.45], ["Ga", 0.8333, 0.5, 0.45], ["Ga", 0.0, 0.8333, 0.45], ["Ga", 1.0, 0.3333, 0.45], ["N", 0.0, 0.5, 0.4358], ["N", 0.1667, 0.8333, 0.4358], ["N", 0.0, 0.0, 0.4358], ["N", 0.1667, 0.3333, 0.4358], ["N", 0.3333, 0.6667, 0.4358], ["N", 0.3333, 0.1667, 0.4358], ["N", 0.5, 0.5, 0.4358], ["N", 0.6667, 0.8333, 0.4358], ["N", 0.5, 0.0, 0.4358], ["N", 0.6667, 0.3333, 0.4358], ["N", 0.8333, 0.6667, 0.4358], ["N", 0.8333, 0.1667, 0.4358], ["Ga", 0.0, 0.5, 0.3923], ["Ga", 0.1667, 0.8333, 0.3923], ["Ga", 0.0, 0.0, 0.3923], ["Ga", 0.1667, 0.3333, 0.3923], ["Ga", 0.3333, 0.6667, 0.3923], ["Ga", 0.3333, 0.1667, 0.3923], ["Ga", 0.5, 0.5, 0.3923], ["Ga", 0.6667, 0.8333, 0.3923], ["Ga", 0.5, 0.0, 0.3923], ["Ga", 0.6667, 0.3333, 0.3923], ["Ga", 0.8333, 0.6667, 0.3923], ["Ga", 0.8333, 0.1667, 0.3923], ["N", 0.1667, 0.6667, 0.3781], ["N", 0.3333, 1.0, 0.3781], ["N", 0.1667, 0.1667, 0.3781], ["N", 0.3333, 0.5, 0.3781], ["N", 0.5, 0.8333, 0.3781], ["N", 0.5, 0.3333, 0.3781], ["N", 0.6667, 0.6667, 0.3781], ["N", 0.8333, 1.0, 0.3781], ["N", 0.6667, 0.1667, 0.3781], ["N", 0.8333, 0.5, 0.3781], ["N", 0.0, 0.8333, 0.3781], ["N", 1.0, 0.3333, 0.3781], ["H", 0.3333, 1.0, 0.3555], ["H", 0.1667, 0.1667, 0.3555], ["H", 0.3333, 0.5, 0.3555], ["H", 0.5, 0.8333, 0.3555], ["H", 0.6667, 0.6667, 0.3555], ["H", 0.6667, 0.1667, 0.3555], ["H", 0.8333, 0.5, 0.3555], ["H", 0.0, 0.8333, 0.3555], ["H", 1.0, 0.3333, 0.3555], ["Ga", 0.9932, 0.496, 0.002], ["Ga", 0.166, 0.8327, 0.9989], ["Ga", 0.9979, 0.9964, 0.9991], ["Ga", 0.1657, 0.3312, 0.0019], ["Ga", 0.3324, 0.6642, 0.0005], ["Ga", 0.3312, 0.165, 0.0001], ["Ga", 0.4935, 0.4968, 0.0008], ["Ga", 0.6644, 0.8331, 0.9994], ["Ga", 0.4986, 0.0018, 0.9991], ["Ga", 0.6649, 0.3308, 0.0004], ["Ga", 0.8316, 0.663, 0.0005], ["Ga", 0.831, 0.164, 0.0005], ["N", 0.1646, 0.6652, 0.014], ["N", 0.332, 0.9982, 0.014], ["N", 0.1642, 0.1627, 0.0146], ["N", 0.3303, 0.4989, 0.0157], ["N", 0.4977, 0.8345, 0.0136], ["N", 0.4981, 0.3318, 0.0139], ["N", 0.6641, 0.665, 0.0137], ["N", 0.832, 0.9976, 0.0139], ["N", 0.6641, 0.1642, 0.0147], ["N", 0.8275, 0.4971, 0.0157], ["N", 0.9985, 0.8302, 0.0139], ["N", 0.9973, 0.3301, 0.0145], ["Ga", 0.1669, 0.6671, 0.0573], ["Ga", 0.3334, 0.9995, 0.0573], ["Ga", 0.1664, 0.1656, 0.0576], ["Ga", 0.3332, 0.5003, 0.0583], ["Ga", 0.4999, 0.834, 0.0572], ["Ga", 0.4999, 0.3331, 0.0574], ["Ga", 0.6665, 0.6667, 0.0572], ["Ga", 0.8334, 0.9995, 0.0573], ["Ga", 0.6661, 0.1661, 0.0577], ["Ga", 0.8323, 0.4997, 0.0582], ["Ga", 0.0002, 0.8331, 0.0572], ["Ga", 0.9996, 0.3327, 0.0579], ["N", 0.0, 0.5, 0.0719], ["N", 0.1667, 0.8333, 0.0719], ["N", 0.0, 0.0, 0.0719], ["N", 0.1667, 0.3333, 0.0719], ["N", 0.3333, 0.6667, 0.0719], ["N", 0.3333, 0.1667, 0.0719], ["N", 0.5, 0.5, 0.0719], ["N", 0.6667, 0.8333, 0.0719], ["N", 0.5, 0.0, 0.0719], ["N", 0.6667, 0.3333, 0.0719], ["N", 0.8333, 0.6667, 0.0719], ["N", 0.8333, 0.1667, 0.0719], ["Ga", 0.0, 0.5, 0.1153], ["Ga", 0.1667, 0.8333, 0.1153], ["Ga", 0.0, 0.0, 0.1153], ["Ga", 0.1667, 0.3333, 0.1153], ["Ga", 0.3333, 0.6667, 0.1153], ["Ga", 0.3333, 0.1667, 0.1153], ["Ga", 0.5, 0.5, 0.1153], ["Ga", 0.6667, 0.8333, 0.1153], ["Ga", 0.5, 0.0, 0.1153], ["Ga", 0.6667, 0.3333, 0.1153], ["Ga", 0.8333, 0.6667, 0.1153], ["Ga", 0.8333, 0.1667, 0.1153], ["N", 0.1667, 0.6667, 0.1296], ["N", 0.3333, 1.0, 0.1296], ["N", 0.1667, 0.1667, 0.1296], ["N", 0.3333, 0.5, 0.1296], ["N", 0.5, 0.8333, 0.1296], ["N", 0.5, 0.3333, 0.1296], ["N", 0.6667, 0.6667, 0.1296], ["N", 0.8333, 1.0, 0.1296], ["N", 0.6667, 0.1667, 0.1296], ["N", 0.8333, 0.5, 0.1296], ["N", 0.0, 0.8333, 0.1296], ["N", 1.0, 0.3333, 0.1296], ["Ga", 0.1667, 0.6667, 0.173], ["Ga", 0.3333, 1.0, 0.173], ["Ga", 0.1667, 0.1667, 0.173], ["Ga", 0.3333, 0.5, 0.173], ["Ga", 0.5, 0.8333, 0.173], ["Ga", 0.5, 0.3333, 0.173], ["Ga", 0.6667, 0.6667, 0.173], ["Ga", 0.8333, 1.0, 0.173], ["Ga", 0.6667, 0.1667, 0.173], ["Ga", 0.8333, 0.5, 0.173], ["Ga", 0.0, 0.8333, 0.173], ["Ga", 1.0, 0.3333, 0.173], ["N", 0.0, 0.5, 0.1872], ["N", 0.1667, 0.8333, 0.1872], ["N", 0.0, 0.0, 0.1872], ["N", 0.1667, 0.3333, 0.1872], ["N", 0.3333, 0.6667, 0.1872], ["N", 0.3333, 0.1667, 0.1872], ["N", 0.5, 0.5, 0.1872], ["N", 0.6667, 0.8333, 0.1872], ["N", 0.5, 0.0, 0.1872], ["N", 0.6667, 0.3333, 0.1872], ["N", 0.8333, 0.6667, 0.1872], ["N", 0.8333, 0.1667, 0.1872], ["Ga", 0.0, 0.5, 0.2307], ["Ga", 0.1667, 0.8333, 0.2307], ["Ga", 0.0, 0.0, 0.2307], ["Ga", 0.1667, 0.3333, 0.2307], ["Ga", 0.3333, 0.6667, 0.2307], ["Ga", 0.3333, 0.1667, 0.2307], ["Ga", 0.5, 0.5, 0.2307], ["Ga", 0.6667, 0.8333, 0.2307], ["Ga", 0.5, 0.0, 0.2307], ["Ga", 0.6667, 0.3333, 0.2307], ["Ga", 0.8333, 0.6667, 0.2307], ["Ga", 0.8333, 0.1667, 0.2307], ["N", 0.1667, 0.6667, 0.2449], ["N", 0.3333, 1.0, 0.2449], ["N", 0.1667, 0.1667, 0.2449], ["N", 0.3333, 0.5, 0.2449], ["N", 0.5, 0.8333, 0.2449], ["N", 0.5, 0.3333, 0.2449], ["N", 0.6667, 0.6667, 0.2449], ["N", 0.8333, 1.0, 0.2449], ["N", 0.6667, 0.1667, 0.2449], ["N", 0.8333, 0.5, 0.2449], ["N", 0.0, 0.8333, 0.2449], ["N", 1.0, 0.3333, 0.2449], ["H", 0.3333, 1.0, 0.2676], ["H", 0.1667, 0.1667, 0.2676], ["H", 0.3333, 0.5, 0.2676], ["H", 0.5, 0.8333, 0.2676], ["H", 0.6667, 0.6667, 0.2676], ["H", 0.6667, 0.1667, 0.2676], ["H", 0.8333, 0.5, 0.2676], ["H", 0.0, 0.8333, 0.2676], ["H", 1.0, 0.3333, 0.2676], ["O", 0.8988, 0.3197, 0.7809], ["Ti", 0.8342, 0.9988, 0.6837], ["O", 0.7682, 0.4344, 0.7215], ["O", 0.0597, 0.7946, 0.8732], ["O", 0.8282, 0.8007, 0.782], ["O", 0.9941, 0.1193, 0.8225], ["O", 0.0437, 0.5543, 0.8172], ["O", 0.5318, 0.4087, 0.7306], ["O", 0.2966, 0.7759, 0.8105], ["O", 0.3295, 0.6531, 0.9593], ["O", 0.3538, 0.5164, 0.705], ["O", 0.2868, 0.2664, 0.8182], ["O", 0.1428, 0.3984, 0.8435], ["Er", 0.113, 0.1605, 0.9279], ["O", 0.8252, 0.6516, 0.9588], ["Ti", 0.454, 0.6607, 0.8684], ["O", 0.0582, 0.7259, 0.7193], ["O", 0.8291, 0.1399, 0.6634], ["Ti", 0.2922, 0.8213, 0.7399], ["O", 0.5081, 0.4585, 0.7923], ["O", 0.8232, 0.3337, 0.9129], ["Ti", 0.3127, 0.4669, 0.9346], ["O", 0.6753, 0.4864, 0.9119], ["O", 0.6865, 0.3785, 0.6643], ["Ti", 0.3729, 0.0497, 0.687], ["Ti", 0.8208, 0.4815, 0.9337], ["Er", 0.4959, 0.7645, 0.6942], ["O", 0.8096, 0.6064, 0.8327], ["O", 0.9895, 0.4669, 0.6629], ["O", 0.5052, 0.0204, 0.9563], ["O", 0.9999, 0.3752, 0.7252], ["Er", 0.1486, 0.6275, 0.935], ["Er", 0.5862, 0.1012, 0.8602], ["O", 0.8086, 0.0154, 0.7687], ["Er", 0.4982, 0.3553, 0.885], ["O", 0.5904, 0.6689, 0.7254], ["O", 0.4705, 0.1518, 0.7177], ["Ti", 0.8798, 0.2057, 0.7496], ["O", 0.5345, 0.5557, 0.862], ["Er", 0.1633, 0.5151, 0.6914], ["O", 0.3199, 0.3379, 0.9101], ["Ti", 0.9499, 0.0114, 0.7892], ["O", 0.0739, 0.2004, 0.7705], ["Er", 0.5114, 0.8509, 0.9288], ["O", 0.5905, 0.839, 0.8762], ["O", 0.2678, 0.2785, 0.7247], ["Ti", 0.7948, 0.9423, 0.882], ["Ti", 0.6968, 0.1795, 0.9363], ["O", 0.8236, 0.8565, 0.8483], ["Ti", 0.9671, 0.7655, 0.7559], ["O", 0.1598, 0.8102, 0.7694], ["Ti", 0.1426, 0.2882, 0.8098], ["O", 0.327, 0.6746, 0.6622], ["O", 0.9704, 0.5006, 0.9622], ["Ti", 0.6095, 0.301, 0.7401], ["O", 0.9486, 0.1168, 0.891], ["O", 0.5457, 0.283, 0.8409], ["O", 0.0027, 0.9897, 0.9585], ["O", 0.1755, 0.8369, 0.9576], ["Er", 0.0504, 0.5278, 0.7626], ["O", 0.1908, 0.0212, 0.9114], ["O", 0.4447, 0.6756, 0.8265], ["O", 0.9665, 0.9667, 0.6654], ["Ti", 0.3383, 0.3573, 0.6854], ["Er", 0.9752, 0.3237, 0.879], ["O", 0.9689, 0.6192, 0.9133], ["Er", 0.8034, 0.408, 0.8133], ["O", 0.5013, 0.0539, 0.6617], ["O", 0.1767, 0.8691, 0.6629], ["O", 0.6451, 0.8209, 0.9589], ["O", 0.7966, 0.2744, 0.8501], ["O", 0.4904, 0.1591, 0.905], ["Ti", 0.7212, 0.822, 0.7465], ["O", 0.4474, 0.6312, 0.9113], ["O", 0.6817, 0.3233, 0.9595], ["Ti", 0.9388, 0.7791, 0.8438], ["O", 0.334, 0.1528, 0.9593], ["Er", 0.6484, 0.6481, 0.9347], ["O", 0.8099, 0.154, 0.9597], ["O", 0.3655, 0.8809, 0.7041], ["O", 0.3385, 0.9641, 0.849], ["O", 0.1906, 0.3447, 0.6645], ["Ti", 0.3468, 0.0446, 0.9314], ["Er", 0.8089, 0.3101, 0.6887], ["Ti", 0.4574, 0.2774, 0.8059], ["O", 0.2661, 0.6653, 0.8659], ["O", 0.616, 0.3007, 0.7816], ["O", 0.1619, 0.0023, 0.7085], ["Er", 0.4103, 0.5018, 0.7517], ["O", 0.072, 0.8896, 0.8172], ["Er", 0.0051, 0.8272, 0.9284], ["O", 0.5701, 0.7442, 0.7768], ["Ti", 0.2106, 0.5762, 0.824], ["O", 0.5036, 0.4892, 0.6649], ["O", 0.47, 0.497, 0.9602], ["Ti", 0.0339, 0.8277, 0.6885], ["Ti", 0.2396, 0.8189, 0.8723], ["O", 0.3393, 0.191, 0.666], ["O", 0.8162, 0.836, 0.9078], ["O", 0.8575, 0.7811, 0.7243], ["Ti", 0.4874, 0.8391, 0.7984], ["O", 0.877, 0.6901, 0.6657], ["O", 0.6729, 0.0521, 0.9046], ["Ti", 0.1149, 0.1114, 0.7317], ["O", 0.0629, 0.9763, 0.7626], ["O", 0.1818, 0.3298, 0.9614], ["Er", 0.6369, 0.6512, 0.815], ["O", 0.3174, 0.8538, 0.9094], ["O", 0.7275, 0.1877, 0.7328], ["Er", 0.6934, 0.5551, 0.6961], ["O", 0.2201, 0.4806, 0.7892], ["O", 0.4445, 0.9016, 0.7635], ["O", 0.9618, 0.1103, 0.7157], ["O", 0.5899, 0.9798, 0.8215], ["O", 0.896, 0.5977, 0.7724], ["O", 0.3544, 0.0892, 0.793], ["O", 0.2567, 0.6431, 0.7372], ["Ti", 0.2439, 0.917, 0.8048], ["O", 0.1496, 0.4483, 0.9138], ["O", 0.7028, 0.9275, 0.716], ["O", 0.6736, 0.8416, 0.6633]]}, "structure_after_r2scan": {"lattice_angstrom": [[9.567, 5.524, 0.0], [-9.567, 5.524, 0.0], [0.0, 0.0, 45.034]], "sites_fractional": [["Ga", 0.0003, 0.4993, 0.6236], ["Ga", 0.1712, 0.837, 0.6219], ["Ga", 0.0, 0.9977, 0.6239], ["Ga", 0.1705, 0.3359, 0.6227], ["Ga", 0.3351, 0.6708, 0.6236], ["Ga", 0.3371, 0.1707, 0.624], ["Ga", 0.5047, 0.5014, 0.6234], ["Ga", 0.668, 0.8345, 0.623], ["Ga", 0.503, 0.0075, 0.6226], ["Ga", 0.6697, 0.3411, 0.6246], ["Ga", 0.8429, 0.6704, 0.6247], ["Ga", 0.8358, 0.1656, 0.6221], ["N", 0.167, 0.6676, 0.6092], ["N", 0.3354, 0.0048, 0.6083], ["N", 0.1668, 0.1661, 0.6101], ["N", 0.3381, 0.5038, 0.6092], ["N", 0.5027, 0.8385, 0.6093], ["N", 0.502, 0.3349, 0.6087], ["N", 0.6726, 0.6686, 0.6102], ["N", 0.8356, 0.9996, 0.6086], ["N", 0.6726, 0.1736, 0.6094], ["N", 0.838, 0.5045, 0.6088], ["N", 0.0036, 0.8361, 0.6086], ["N", 0.003, 0.3329, 0.609], ["Ga", 0.1664, 0.6665, 0.5657], ["Ga", 0.3336, 0.001, 0.5653], ["Ga", 0.1666, 0.1662, 0.566], ["Ga", 0.3343, 0.5007, 0.5657], ["Ga", 0.5002, 0.8341, 0.5657], ["Ga", 0.5005, 0.3333, 0.5657], ["Ga", 0.6679, 0.6666, 0.5661], ["Ga", 0.8339, 0.9999, 0.5653], ["Ga", 0.6675, 0.1683, 0.5658], ["Ga", 0.8339, 0.5008, 0.5658], ["Ga", 1.0, 0.8334, 0.5655], ["Ga", 0.0005, 0.3335, 0.5655], ["N", 0.0, 0.5, 0.5512], ["N", 0.1667, 0.8333, 0.5512], ["N", 0.0, 0.0, 0.5512], ["N", 0.1667, 0.3333, 0.5512], ["N", 0.3333, 0.6667, 0.5512], ["N", 0.3333, 0.1667, 0.5512], ["N", 0.5, 0.5, 0.5512], ["N", 0.6667, 0.8333, 0.5512], ["N", 0.5, 0.0, 0.5512], ["N", 0.6667, 0.3333, 0.5512], ["N", 0.8333, 0.6667, 0.5512], ["N", 0.8333, 0.1667, 0.5512], ["Ga", 0.0, 0.5, 0.5077], ["Ga", 0.1667, 0.8333, 0.5077], ["Ga", 0.0, 0.0, 0.5077], ["Ga", 0.1667, 0.3333, 0.5077], ["Ga", 0.3333, 0.6667, 0.5077], ["Ga", 0.3333, 0.1667, 0.5077], ["Ga", 0.5, 0.5, 0.5077], ["Ga", 0.6667, 0.8333, 0.5077], ["Ga", 0.5, 0.0, 0.5077], ["Ga", 0.6667, 0.3333, 0.5077], ["Ga", 0.8333, 0.6667, 0.5077], ["Ga", 0.8333, 0.1667, 0.5077], ["N", 0.1667, 0.6667, 0.4935], ["N", 0.3333, 1.0, 0.4935], ["N", 0.1667, 0.1667, 0.4935], ["N", 0.3333, 0.5, 0.4935], ["N", 0.5, 0.8333, 0.4935], ["N", 0.5, 0.3333, 0.4935], ["N", 0.6667, 0.6667, 0.4935], ["N", 0.8333, 1.0, 0.4935], ["N", 0.6667, 0.1667, 0.4935], ["N", 0.8333, 0.5, 0.4935], ["N", 0.0, 0.8333, 0.4935], ["N", 1.0, 0.3333, 0.4935], ["Ga", 0.1667, 0.6667, 0.45], ["Ga", 0.3333, 1.0, 0.45], ["Ga", 0.1667, 0.1667, 0.45], ["Ga", 0.3333, 0.5, 0.45], ["Ga", 0.5, 0.8333, 0.45], ["Ga", 0.5, 0.3333, 0.45], ["Ga", 0.6667, 0.6667, 0.45], ["Ga", 0.8333, 1.0, 0.45], ["Ga", 0.6667, 0.1667, 0.45], ["Ga", 0.8333, 0.5, 0.45], ["Ga", 0.0, 0.8333, 0.45], ["Ga", 1.0, 0.3333, 0.45], ["N", 0.0, 0.5, 0.4358], ["N", 0.1667, 0.8333, 0.4358], ["N", 0.0, 0.0, 0.4358], ["N", 0.1667, 0.3333, 0.4358], ["N", 0.3333, 0.6667, 0.4358], ["N", 0.3333, 0.1667, 0.4358], ["N", 0.5, 0.5, 0.4358], ["N", 0.6667, 0.8333, 0.4358], ["N", 0.5, 0.0, 0.4358], ["N", 0.6667, 0.3333, 0.4358], ["N", 0.8333, 0.6667, 0.4358], ["N", 0.8333, 0.1667, 0.4358], ["Ga", 0.0, 0.5, 0.3923], ["Ga", 0.1667, 0.8333, 0.3923], ["Ga", 0.0, 0.0, 0.3923], ["Ga", 0.1667, 0.3333, 0.3923], ["Ga", 0.3333, 0.6667, 0.3923], ["Ga", 0.3333, 0.1667, 0.3923], ["Ga", 0.5, 0.5, 0.3923], ["Ga", 0.6667, 0.8333, 0.3923], ["Ga", 0.5, 0.0, 0.3923], ["Ga", 0.6667, 0.3333, 0.3923], ["Ga", 0.8333, 0.6667, 0.3923], ["Ga", 0.8333, 0.1667, 0.3923], ["N", 0.1667, 0.6667, 0.3781], ["N", 0.3333, 1.0, 0.3781], ["N", 0.1667, 0.1667, 0.3781], ["N", 0.3333, 0.5, 0.3781], ["N", 0.5, 0.8333, 0.3781], ["N", 0.5, 0.3333, 0.3781], ["N", 0.6667, 0.6667, 0.3781], ["N", 0.8333, 1.0, 0.3781], ["N", 0.6667, 0.1667, 0.3781], ["N", 0.8333, 0.5, 0.3781], ["N", 0.0, 0.8333, 0.3781], ["N", 1.0, 0.3333, 0.3781], ["H", 0.3333, 1.0, 0.3555], ["H", 0.1667, 0.1667, 0.3555], ["H", 0.3333, 0.5, 0.3555], ["H", 0.5, 0.8333, 0.3555], ["H", 0.6667, 0.6667, 0.3555], ["H", 0.6667, 0.1667, 0.3555], ["H", 0.8333, 0.5, 0.3555], ["H", 0.0, 0.8333, 0.3555], ["H", 1.0, 0.3333, 0.3555], ["Ga", 0.9946, 0.4977, 0.0001], ["Ga", 0.1678, 0.8316, 0.9986], ["Ga", 0.9978, 0.9979, 0.9999], ["Ga", 0.1652, 0.3306, 0.0011], ["Ga", 0.3305, 0.6633, 0.999], ["Ga", 0.3297, 0.1636, 0.9985], ["Ga", 0.4921, 0.4963, 0.0003], ["Ga", 0.6635, 0.8322, 0.9985], ["Ga", 0.4976, 0.0011, 0.9986], ["Ga", 0.6652, 0.331, 0.0003], ["Ga", 0.829, 0.6612, 0.001], ["Ga", 0.8306, 0.1634, 0.0005], ["N", 0.1648, 0.6647, 0.0137], ["N", 0.3319, 0.9989, 0.0135], ["N", 0.1654, 0.1637, 0.0144], ["N", 0.3291, 0.499, 0.015], ["N", 0.4965, 0.8333, 0.0128], ["N", 0.4966, 0.3304, 0.0131], ["N", 0.6624, 0.6644, 0.0137], ["N", 0.8305, 0.9966, 0.0139], ["N", 0.6634, 0.1637, 0.0144], ["N", 0.8289, 0.4965, 0.0152], ["N", 0.999, 0.8297, 0.0134], ["N", 0.9974, 0.3312, 0.0137], ["Ga", 0.1668, 0.6668, 0.0571], ["Ga", 0.3333, 0.9999, 0.057], ["Ga", 0.1669, 0.1662, 0.0575], ["Ga", 0.3329, 0.5004, 0.0579], ["Ga", 0.4995, 0.8336, 0.0568], ["Ga", 0.4994, 0.3327, 0.0571], ["Ga", 0.6661, 0.6667, 0.0573], ["Ga", 0.8328, 0.9992, 0.0573], ["Ga", 0.6658, 0.1659, 0.0576], ["Ga", 0.8328, 0.4996, 0.058], ["Ga", 0.0004, 0.8329, 0.0571], ["Ga", 0.9997, 0.3333, 0.0574], ["N", 0.0, 0.5, 0.0719], ["N", 0.1667, 0.8333, 0.0719], ["N", 0.0, 0.0, 0.0719], ["N", 0.1667, 0.3333, 0.0719], ["N", 0.3333, 0.6667, 0.0719], ["N", 0.3333, 0.1667, 0.0719], ["N", 0.5, 0.5, 0.0719], ["N", 0.6667, 0.8333, 0.0719], ["N", 0.5, 0.0, 0.0719], ["N", 0.6667, 0.3333, 0.0719], ["N", 0.8333, 0.6667, 0.0719], ["N", 0.8333, 0.1667, 0.0719], ["Ga", 0.0, 0.5, 0.1153], ["Ga", 0.1667, 0.8333, 0.1153], ["Ga", 0.0, 0.0, 0.1153], ["Ga", 0.1667, 0.3333, 0.1153], ["Ga", 0.3333, 0.6667, 0.1153], ["Ga", 0.3333, 0.1667, 0.1153], ["Ga", 0.5, 0.5, 0.1153], ["Ga", 0.6667, 0.8333, 0.1153], ["Ga", 0.5, 0.0, 0.1153], ["Ga", 0.6667, 0.3333, 0.1153], ["Ga", 0.8333, 0.6667, 0.1153], ["Ga", 0.8333, 0.1667, 0.1153], ["N", 0.1667, 0.6667, 0.1296], ["N", 0.3333, 1.0, 0.1296], ["N", 0.1667, 0.1667, 0.1296], ["N", 0.3333, 0.5, 0.1296], ["N", 0.5, 0.8333, 0.1296], ["N", 0.5, 0.3333, 0.1296], ["N", 0.6667, 0.6667, 0.1296], ["N", 0.8333, 1.0, 0.1296], ["N", 0.6667, 0.1667, 0.1296], ["N", 0.8333, 0.5, 0.1296], ["N", 0.0, 0.8333, 0.1296], ["N", 1.0, 0.3333, 0.1296], ["Ga", 0.1667, 0.6667, 0.173], ["Ga", 0.3333, 1.0, 0.173], ["Ga", 0.1667, 0.1667, 0.173], ["Ga", 0.3333, 0.5, 0.173], ["Ga", 0.5, 0.8333, 0.173], ["Ga", 0.5, 0.3333, 0.173], ["Ga", 0.6667, 0.6667, 0.173], ["Ga", 0.8333, 1.0, 0.173], ["Ga", 0.6667, 0.1667, 0.173], ["Ga", 0.8333, 0.5, 0.173], ["Ga", 0.0, 0.8333, 0.173], ["Ga", 1.0, 0.3333, 0.173], ["N", 0.0, 0.5, 0.1872], ["N", 0.1667, 0.8333, 0.1872], ["N", 0.0, 0.0, 0.1872], ["N", 0.1667, 0.3333, 0.1872], ["N", 0.3333, 0.6667, 0.1872], ["N", 0.3333, 0.1667, 0.1872], ["N", 0.5, 0.5, 0.1872], ["N", 0.6667, 0.8333, 0.1872], ["N", 0.5, 0.0, 0.1872], ["N", 0.6667, 0.3333, 0.1872], ["N", 0.8333, 0.6667, 0.1872], ["N", 0.8333, 0.1667, 0.1872], ["Ga", 0.0, 0.5, 0.2307], ["Ga", 0.1667, 0.8333, 0.2307], ["Ga", 0.0, 0.0, 0.2307], ["Ga", 0.1667, 0.3333, 0.2307], ["Ga", 0.3333, 0.6667, 0.2307], ["Ga", 0.3333, 0.1667, 0.2307], ["Ga", 0.5, 0.5, 0.2307], ["Ga", 0.6667, 0.8333, 0.2307], ["Ga", 0.5, 0.0, 0.2307], ["Ga", 0.6667, 0.3333, 0.2307], ["Ga", 0.8333, 0.6667, 0.2307], ["Ga", 0.8333, 0.1667, 0.2307], ["N", 0.1667, 0.6667, 0.2449], ["N", 0.3333, 1.0, 0.2449], ["N", 0.1667, 0.1667, 0.2449], ["N", 0.3333, 0.5, 0.2449], ["N", 0.5, 0.8333, 0.2449], ["N", 0.5, 0.3333, 0.2449], ["N", 0.6667, 0.6667, 0.2449], ["N", 0.8333, 1.0, 0.2449], ["N", 0.6667, 0.1667, 0.2449], ["N", 0.8333, 0.5, 0.2449], ["N", 0.0, 0.8333, 0.2449], ["N", 1.0, 0.3333, 0.2449], ["H", 0.3333, 1.0, 0.2676], ["H", 0.1667, 0.1667, 0.2676], ["H", 0.3333, 0.5, 0.2676], ["H", 0.5, 0.8333, 0.2676], ["H", 0.6667, 0.6667, 0.2676], ["H", 0.6667, 0.1667, 0.2676], ["H", 0.8333, 0.5, 0.2676], ["H", 0.0, 0.8333, 0.2676], ["H", 1.0, 0.3333, 0.2676], ["O", 0.9034, 0.3071, 0.7811], ["Ti", 0.8363, 1.0, 0.6844], ["O", 0.7747, 0.4376, 0.72], ["O", 0.0817, 0.7602, 0.8646], ["O", 0.8332, 0.7882, 0.7814], ["O", 0.0099, 0.1116, 0.8234], ["O", 0.0439, 0.5387, 0.8168], ["O", 0.5442, 0.4168, 0.7316], ["O", 0.2923, 0.7738, 0.8203], ["O", 0.3224, 0.6527, 0.9574], ["O", 0.3613, 0.5196, 0.7048], ["O", 0.3085, 0.2767, 0.8268], ["O", 0.1354, 0.3841, 0.8453], ["Er", 0.1244, 0.1566, 0.928], ["O", 0.8176, 0.6482, 0.9595], ["Ti", 0.4694, 0.6634, 0.8692], ["O", 0.0775, 0.7405, 0.7197], ["O", 0.8318, 0.1425, 0.6643], ["Ti", 0.2744, 0.8091, 0.7406], ["O", 0.5083, 0.4592, 0.792], ["O", 0.8246, 0.3345, 0.913], ["Ti", 0.3069, 0.4673, 0.9342], ["O", 0.6678, 0.4796, 0.9117], ["O", 0.6918, 0.3779, 0.6643], ["Ti", 0.3764, 0.0518, 0.6882], ["Ti", 0.8216, 0.4835, 0.9324], ["Er", 0.4983, 0.7665, 0.6961], ["O", 0.814, 0.5979, 0.8284], ["O", 0.9971, 0.4688, 0.6638], ["O", 0.5023, 0.0185, 0.9558], ["O", 0.0073, 0.373, 0.726], ["Er", 0.1522, 0.6376, 0.9304], ["Er", 0.5907, 0.1128, 0.8621], ["O", 0.8382, 0.0179, 0.7686], ["Er", 0.4938, 0.3548, 0.8838], ["O", 0.5887, 0.6711, 0.7276], ["O", 0.483, 0.1636, 0.7168], ["Ti", 0.8832, 0.2013, 0.7486], ["O", 0.5448, 0.5555, 0.8607], ["Er", 0.1688, 0.512, 0.6922], ["O", 0.319, 0.3402, 0.9091], ["Ti", 0.9754, 0.0051, 0.7896], ["O", 0.1144, 0.1953, 0.7733], ["Er", 0.5147, 0.8544, 0.9281], ["O", 0.613, 0.843, 0.878], ["O", 0.2793, 0.2837, 0.7241], ["Ti", 0.8113, 0.9272, 0.8807], ["Ti", 0.6957, 0.1804, 0.9377], ["O", 0.8398, 0.8435, 0.8474], ["Ti", 0.9618, 0.7463, 0.7564], ["O", 0.1459, 0.7809, 0.7727], ["Ti", 0.1594, 0.2806, 0.8131], ["O", 0.3308, 0.6769, 0.6638], ["O", 0.9804, 0.5124, 0.9601], ["Ti", 0.6205, 0.3073, 0.7403], ["O", 0.9506, 0.1072, 0.8923], ["O", 0.5649, 0.2919, 0.8409], ["O", 0.0039, 0.9951, 0.9594], ["O", 0.18, 0.8346, 0.9569], ["Er", 0.06, 0.5161, 0.766], ["O", 0.175, 0.0012, 0.9107], ["O", 0.4602, 0.6825, 0.8269], ["O", 0.967, 0.9659, 0.6657], ["Ti", 0.3434, 0.3592, 0.6847], ["Er", 0.9701, 0.3091, 0.8812], ["O", 0.9641, 0.6308, 0.9129], ["Er", 0.8065, 0.3969, 0.8138], ["O", 0.496, 0.0468, 0.662], ["O", 0.1765, 0.8656, 0.6629], ["O", 0.6443, 0.8184, 0.9579], ["O", 0.8034, 0.2702, 0.8508], ["O", 0.4731, 0.1578, 0.9027], ["Ti", 0.7286, 0.8219, 0.748], ["O", 0.4554, 0.6337, 0.9113], ["O", 0.6834, 0.3261, 0.9594], ["Ti", 0.9529, 0.7649, 0.8402], ["O", 0.3204, 0.1437, 0.9572], ["Er", 0.6445, 0.6426, 0.9344], ["O", 0.8088, 0.1508, 0.9597], ["O", 0.3775, 0.8883, 0.708], ["O", 0.3516, 0.9875, 0.8469], ["O", 0.1947, 0.3488, 0.6644], ["Ti", 0.3383, 0.0347, 0.9291], ["Er", 0.8163, 0.3159, 0.6887], ["Ti", 0.466, 0.2813, 0.8071], ["O", 0.2831, 0.6493, 0.8674], ["O", 0.6236, 0.3017, 0.7818], ["O", 0.1749, 0.0097, 0.7068], ["Er", 0.4117, 0.4913, 0.7508], ["O", 0.079, 0.8952, 0.8141], ["Er", 0.9982, 0.8247, 0.9342], ["O", 0.5866, 0.7675, 0.7786], ["Ti", 0.2083, 0.5599, 0.827], ["O", 0.5102, 0.4913, 0.665], ["O", 0.4676, 0.4981, 0.9599], ["Ti", 0.0368, 0.8302, 0.6883], ["Ti", 0.2664, 0.8192, 0.8649], ["O", 0.3441, 0.1936, 0.6656], ["O", 0.8237, 0.8212, 0.9078], ["O", 0.855, 0.7648, 0.7238], ["Ti", 0.4876, 0.8391, 0.8021], ["O", 0.8797, 0.69, 0.666], ["O", 0.6553, 0.0587, 0.9053], ["Ti", 0.1273, 0.1125, 0.7322], ["O", 0.0673, 0.9612, 0.7592], ["O", 0.1809, 0.326, 0.9604], ["Er", 0.6428, 0.6502, 0.8145], ["O", 0.3265, 0.8532, 0.9054], ["O", 0.7338, 0.1886, 0.7319], ["Er", 0.6971, 0.5561, 0.6965], ["O", 0.2295, 0.477, 0.7916], ["O", 0.4038, 0.8982, 0.7724], ["O", 0.9741, 0.1107, 0.7161], ["O", 0.5889, 0.9818, 0.8241], ["O", 0.8961, 0.574, 0.7702], ["O", 0.3488, 0.102, 0.7917], ["O", 0.2575, 0.6393, 0.7376], ["Ti", 0.2607, 0.9223, 0.8028], ["O", 0.1469, 0.45, 0.9132], ["O", 0.711, 0.929, 0.7171], ["O", 0.6719, 0.8445, 0.6641]]}, "definitions": "The barrier for holes is the channel's valence edge less the insulator's, and that for electrons is the insulator's conduction edge less the channel's. By our own rule, the glass's valence edge passes over one filled level for every 20 anions, which in oxides usually puts it 0.2 to 0.7 eV under the highest, and with nitrogen can put it further. Its conduction edge passes over up to as many empty levels that are spread over fewer than ten atoms.", "notes_on_the_results": {"known_limit": "Against 12 measured cases on GaN and SiC, ten of this method's conduction edges were within about 0.8 eV, as often high as low. MgO's was about 3 eV too low, and that of an oxide of Al and Ti 1.5 eV too high. So a change in the barrier for electrons between insulators was no better than predicting none. Where our DFT code holds a lanthanide's 4f shell in the core, it uses pslibrary's PAW files with an added f projector. That projector was set by agreement with VASP, so a repeat in VASP isn't wholly independent. "}, "run_times": ["r²SCAN and HSE06 on the channel's crystal in our DFT code (4 atoms): 11 s on 16 vCPUs (Intel Xeon).", "melt, quench and vibrations of the glass with PET-MAD, 6 runs (98 atoms): 1,805 to 2,262 s each on 4 vCPUs (AMD EPYC).", "r²SCAN relaxation of the glass in our DFT code, 6 runs (98 atoms): 134 to 390 s each on 16 vCPUs (AMD EPYC).", "levels of the glass in our DFT code, once with HSE06 and twice with dielectric-dependent PBE0, 6 runs (98 atoms): 237 to 1,114 s each on 16 vCPUs (AMD EPYC, Intel Xeon).", "melt and quench of the insulator on the channel with PET-MAD, 10 runs (289 atoms): 1,018 to 2,048 s each on 16 vCPUs (AMD EPYC).", "r²SCAN relaxation of the stack in our DFT code, 10 runs (379 atoms): 440 to 1,015 s each on 16 vCPUs (AMD EPYC, Intel Xeon)."]}